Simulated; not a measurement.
{"formula": "CeNdH2Br4", "space_group": "P-6m2", "property": "relaxed structure and formation energy", "method": {"name": "r²SCAN+rVV10", "program": "our DFT code", "known_error": "On layered crystals in our tests, it missed measured formation enthalpies by 0.08 eV per atom and volumes by 1.9% on average. Its competing phases and elements may have used any of our builds. Put on one zero, their energies agreed within 0.13 meV per atom in nine of ten, but about one magnetic run in fifty ended in another state."}, "notes": ["A learned potential took the relaxation's first steps, and DFT finished it. No distortion of lower symmetry was looked for, except any that an order of spins or orbitals brings, so the crystal may be unstable against one.", "The hull is built from a list of measured and predicted phases of these elements, in the same method. Most of those were relaxed by a learned potential and then loosely by DFT, which in a few left the potential's cell as it was.", "The formation energy leaves out zero-point energy, which matters with so much hydrogen.", "A label such as H1 counts that element's sites, in the structure's order.", "Our list of phases has no other structure of this formula, so none was compared.", "Nd is calculated as trivalent, with its 4f electrons held in the core, so their moment and levels are left out. Its PAW file is pslibrary's, regenerated with an added f projector that was set by agreement with VASP.", "Holding 4f in the core leaves false steps in formation energy from one lanthanide to the next. The energy above the hull mostly cancels these steps. r²SCAN leaves the 4f electron of trivalent Ce at the Fermi level, which can make an insulator a metal. A partly filled 4f shell has several states in r²SCAN, and a calculation can end in one that is up to 0.1 eV per atom above the lowest. A frozen 4f shell overstates the lanthanides' contraction. In our r²SCAN tests against measured cells, insulators' volumes were typically 2% too large with Pr or Nd and 1 to 2% too small with Dy to Tm, against 0.5% too large with Y, La or Lu.", "Its gap is called direct or indirect in the zone of the magnetic cell, which is 4 times as large as the crystal's primitive cell and folds its bands.", "r²SCAN+rVV10 can choose the wrong magnetic order, or give one to a crystal that really has none.", "The moment on Ce is the spin alone, without the orbital moment, which opposes the spin and is usually larger."], "caution": "Some of these results are doubtful; see the notes after them.", "structure": {"cell": {"a": 4.005, "c": 13.987}, "sites": [["Ce", "1a", 0, 0, 0], ["Nd", "1b", 0, 0, 0.5], ["H", "1c", "1/3", "2/3", 0], ["H", "1f", "2/3", "1/3", 0.5], ["Br", "2h", "1/3", "2/3", 0.3615], ["Br", "2i", "2/3", "1/3", 0.1396]], "relaxed_in": "r²SCAN+rVV10", "before_relaxation": {"source": "a calculated one from the Open Quantum Materials Database", "space_group": "P-6m2", "cell": {"a": 4.041, "c": 14.889}, "sites": [["Ce", "1a", 0, 0, 0], ["Nd", "1b", 0, 0, 0.5], ["H", "1c", "1/3", "2/3", 0], ["H", "1f", "2/3", "1/3", 0.5], ["Br", "2h", "1/3", "2/3", 0.3698], ["Br", "2i", "2/3", "1/3", 0.1329]]}}, "values": {"formation_energy_eV_per_atom": -1.755, "energy_above_hull_meV_per_atom": 0, "band_gap_eV": 0.95, "gap_is_direct": true, "least_direct_gap_eV": 0.95, "density_g_per_cm3": 5.18, "volume_Å3_per_atom": 24.28, "magnetic_order_without_the_4f_moments_of_Nd": "antiferromagnetic", "kind_of_order_is_decided_in_this_method": false, "net_moment_without_the_4f_moments_of_Nd_μB_per_formula_unit": 0.0, "dimensions_of_bonding": 2, "is_polar": false, "nearest_neighbours_Å": {"Ce–H": 2.31, "Nd–H": 2.31, "Nd–Br": 3.02, "Ce–Br": 3.03}, "neighbours": {"Ce": "3 H at 2.31 Å and 6 Br at 3.03 Å", "Nd": "3 H at 2.31 Å and 6 Br at 3.02 Å", "H1": "3 Ce at 2.31 Å", "H2": "3 Nd at 2.31 Å", "Br1": "3 Nd at 3.02 Å", "Br2": "3 Ce at 3.03 Å"}, "lowest_mixture_of_other_formulas": [{"formula": "CeHBr2", "space_group": "P6_3/mmc", "share_of_atoms": 0.5, "formation_energy_eV_per_atom": -1.742, "structure_is_by_analogy": true}, {"formula": "NdHBr2", "space_group": "P6_3/mmc", "share_of_atoms": 0.5, "formation_energy_eV_per_atom": -1.769, "structure_is_by_analogy": true}], "energy_above_that_mixture_meV_per_atom": 0}, "notes_on_the_results": {"notes": ["Through its 3 H and 6 Br, Ce shares faces with 6 Ce. Through its 3 H and 6 Br, Nd shares faces with 6 Nd.", "The strongest bonds, judged by their lengths, form layers, and the shortest contact between those is Br–Br at 3.87 Å.", "The formation energy is relative to fcc Ce, double hcp Nd, H₂ molecules and solid Br₂.", "The magnetic order is undecided, since the states that were compared may fill their orbitals differently.", "Beside the open 4f shell of trivalent Ce, the gap in r²SCAN+rVV10 usually opens at the 4f levels, and one of this size was typically a third of HSE06's in our tests."]}, "run_times": {"relaxation_and_ground_state": ["The learned potential PET-OMat, first guess at the structure, which DFT may not use (8 atoms): 8 s on 4 vCPUs (Intel Xeon).", "Our DFT code, r²SCAN+rVV10 single point, 5 runs (spin-polarised): from 36 s (8 atoms, 96 k-points, light settings) to 1.9 min (8 atoms, 400 k-points) on 4 vCPUs (Intel Xeon), summing to 5.9 min.", "Our DFT code, r²SCAN+rVV10 single point, 3 runs (spin-polarised, light settings): from 33 s (16 atoms, 48 k-points) to 47 s (32 atoms, 24 k-points) on 16 vCPUs (Intel Xeon), summing to 1.9 min.", "Our DFT code, r²SCAN+rVV10 relaxation, 7 runs (spin-polarised): from 36 s (8 atoms, 128 k-points, 2 steps) to 3.8 min (32 atoms, 32 k-points, 5 steps) on 16 vCPUs (Intel Xeon), summing to 17 min.", "Our DFT code, r²SCAN+rVV10 single point (8 atoms, 98 k-points, light settings): 8 s on 4 vCPUs (Intel Xeon).", "Our DFT code, r²SCAN+rVV10 single point with band energies, 2 runs (32 atoms, 48 k-points, spin-polarised): 4.3 min (bands at 62 k-points) and 7.5 min (bands at 28 k-points) on 16 vCPUs (Intel Xeon).", "Together these used 8.5 vCPU-hours."]}}